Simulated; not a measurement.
{"formula": "CaLa2Al", "space_group": "P4/mmm", "property": "altermagnetism and spin splitting", "method": {"name": "r²SCAN", "program": "dft", "known_error": "Its classing of a given order agreed with a second analysis for all 137 antiferromagnets in our tests, so it is as sure as the calculated order and structure."}, "caution": "The crystal's structure or ground state is in some doubt; see the notes after the results.", "structure": {"cell": {"a": 3.707, "c": 10.219}, "sites": [["Ca", "1a", 0, 0, 0], ["La", "2h", 0.5, 0.5, 0.3112], ["Al", "1b", 0, 0, 0.5]], "relaxed_in": "r²SCAN", "starting_structure": "a calculated one from the Alexandria database"}, "values": {"is_altermagnet": false, "largest_spin_moment_within_a_sphere_μB": 0.15}, "ground_state": {"method": "r²SCAN", "program": "dft", "energy_above_hull_meV_per_atom": 93, "magnetic_order": "antiferromagnetic", "kind_of_order_is_decided_in_this_method": false}, "notes_on_the_results": {"notes": ["In the calculated order, spins are opposed in half of the La–La pairs at 3.71 Å and in none at 3.86 Å. The real crystal's pattern can be another.", "It isn't an altermagnet, since a translation takes one spin's atoms to the other's, which makes the two spins' bands the same at every k-point. None of the orders that were searched is one.", "The remaining notes are on the crystal's structure and ground state.", "The magnetic order is undecided, since the lowest states are too close to rank with confidence. DFT often gives a metal weak moments that the real one lacks, so this one's may not be real.", "In its magnetic order, a distortion strains the crystal by up to 0.3%, which is averaged out in the structure that is given."]}}